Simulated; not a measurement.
{"series": "A free film of a compound in the phase polar orthorhombic (Pca2₁) with (001) faces, 6 layers of cations thick, in a 1×2 cell, at its crystal's own lattice, with 2 × (OH⁻ added on the polarisation's positive face and H⁺ added on its negative one) in the cell, doped with 1 × (2 Al for the host's cation and 1 O vacancy) in the cell", "what_changes": "the compound", "about": "These values are gathered from the members' own records, and the series may have further members that aren't given here. A pair of members is compared in the methods that have both. The methods disagree on it if two put it in opposite orders, each by more than any stated margin, and it's otherwise too close to tell if one is within that margin. Signs are counted likewise. A percentage is null where the mean size is within the margin. Agreement between methods doesn't show that they're right.", "quantities": [{"quantity": "the segregation energy from the middle to the top layer, in eV for each atom of the first-named dopant", "methods_and_checks": ["Single points, in VASP unless another code is named, on r²SCAN+rVV10 structures that the learned potential PET-MAD searched, at 0 K with static nuclei. One-shot HSE06 is HSE06's energy and levels on r²SCAN+rVV10's orbitals, without self-consistency. Each member is in the lowest form that was found to keep its phase and its dopants' depth, and their sites in those needn't be alike. r²SCAN+rVV10's segregation energies, against 4 estimated from annealed surfaces (Y in ZrO2 and Al2O3, Ca in MgO and Mg in Al2O3): 143% off on average (our mark is 50%), and 3 are too large in size; 4 of 4 have the right sign. This missed our marks. Their trends across dopants, and the solution energies, are unchecked. A search with twice the effort, from another seed, found a lower form, by over 0.05 eV a cell, in 3 of 35 of the dopants' depths that keep their phase. The largest gain was 1.05 eV a cell, or 70% of their mean solution energy."], "members": [{"member": "HfO2", "note": "Its record lists doubts. With the dopants in the middle, the bonds of a face's layer change by 0.38 Å, though the film passes our mark, so the values that count from it include that rearrangement. Its top is the polarisation's negative face.", "r²SCAN+rVV10": -1.135, "r²SCAN": -0.986, "PBEsol": -0.956, "LDA": -1.093, "one-shot HSE06": -0.929}, {"member": "ZrO2", "note": "Its record lists doubts. With the dopants in the middle, the bonds of a face's layer change by 0.31 Å, though the film passes our mark, so the values that count from it include that rearrangement. Its top is the polarisation's negative face.", "r²SCAN+rVV10": -0.989, "r²SCAN": -0.911, "PBEsol": -0.874, "LDA": -1.03, "one-shot HSE06": -0.92}], "agreement": {"margin": 0.03, "all methods": {"on_each_member's_sign": {"agree": 2, "disagree": 0}, "on_each_pair's_order": {"agree": 0, "disagree": 0, "too_close_to_tell": 1}}, "r²SCAN against r²SCAN+rVV10": {"on_each_member's_sign": {"agree": 2, "disagree": 0}, "on_each_pair's_order": {"agree": 1, "disagree": 0}, "mean_difference": 0.113, "mean_absolute_difference_as_percent_of_the_mean_size": 10.7, "mean_absolute_difference_in_changes_between_members_as_percent_of_their_mean_size": 48.6}, "PBEsol against r²SCAN+rVV10": {"on_each_member's_sign": {"agree": 2, "disagree": 0}, "on_each_pair's_order": {"agree": 1, "disagree": 0}, "mean_difference": 0.147, "mean_absolute_difference_as_percent_of_the_mean_size": 13.8, "mean_absolute_difference_in_changes_between_members_as_percent_of_their_mean_size": 43.8}, "LDA against r²SCAN+rVV10": {"on_each_member's_sign": {"agree": 2, "disagree": 0}, "on_each_pair's_order": {"agree": 1, "disagree": 0}, "mean_difference": 0.0005, "mean_absolute_difference_as_percent_of_the_mean_size": 3.9, "mean_absolute_difference_in_changes_between_members_as_percent_of_their_mean_size": 56.8}, "one-shot HSE06 against r²SCAN+rVV10": {"on_each_member's_sign": {"agree": 2, "disagree": 0}, "on_each_pair's_order": {"agree": 0, "disagree": 0, "too_close_to_tell": 1}, "mean_difference": 0.137, "mean_absolute_difference_as_percent_of_the_mean_size": 12.9, "mean_absolute_difference_in_changes_between_members_as_percent_of_their_mean_size": 93.8}}}, {"quantity": "the segregation energy from the middle to the bottom layer, in eV for each atom of the first-named dopant", "methods_and_checks": ["Single points, in VASP unless another code is named, on r²SCAN+rVV10 structures that the learned potential PET-MAD searched, at 0 K with static nuclei. One-shot HSE06 is HSE06's energy and levels on r²SCAN+rVV10's orbitals, without self-consistency. Each member is in the lowest form that was found to keep its phase and its dopants' depth, and their sites in those needn't be alike. r²SCAN+rVV10's segregation energies, against 4 estimated from annealed surfaces (Y in ZrO2 and Al2O3, Ca in MgO and Mg in Al2O3): 143% off on average (our mark is 50%), and 3 are too large in size; 4 of 4 have the right sign. This missed our marks. Their trends across dopants, and the solution energies, are unchecked. A search with twice the effort, from another seed, found a lower form, by over 0.05 eV a cell, in 3 of 35 of the dopants' depths that keep their phase. The largest gain was 1.05 eV a cell, or 70% of their mean solution energy."], "members": [{"member": "HfO2", "note": "Its record lists doubts. With the dopants in the middle, the bonds of a face's layer change by 0.38 Å, though the film passes our mark, so the values that count from it include that rearrangement. Its top is the polarisation's negative face.", "r²SCAN+rVV10": -0.883, "r²SCAN": -0.709, "PBEsol": -0.7, "LDA": -0.848, "one-shot HSE06": -0.591}, {"member": "ZrO2", "note": "Its record lists doubts. With the dopants in the middle, the bonds of a face's layer change by 0.31 Å, though the film passes our mark, so the values that count from it include that rearrangement. Its top is the polarisation's negative face.", "r²SCAN+rVV10": -0.8, "r²SCAN": -0.683, "PBEsol": -0.639, "LDA": -0.765, "one-shot HSE06": -0.594}], "agreement": {"margin": 0.03, "all methods": {"on_each_member's_sign": {"agree": 2, "disagree": 0}, "on_each_pair's_order": {"agree": 0, "disagree": 0, "too_close_to_tell": 1}}, "r²SCAN against r²SCAN+rVV10": {"on_each_member's_sign": {"agree": 2, "disagree": 0}, "on_each_pair's_order": {"agree": 0, "disagree": 0, "too_close_to_tell": 1}, "mean_difference": 0.146, "mean_absolute_difference_as_percent_of_the_mean_size": 17.3, "mean_absolute_difference_in_changes_between_members_as_percent_of_their_mean_size": 68.7}, "PBEsol against r²SCAN+rVV10": {"on_each_member's_sign": {"agree": 2, "disagree": 0}, "on_each_pair's_order": {"agree": 1, "disagree": 0}, "mean_difference": 0.172, "mean_absolute_difference_as_percent_of_the_mean_size": 20.4, "mean_absolute_difference_in_changes_between_members_as_percent_of_their_mean_size": 26.5}, "LDA against r²SCAN+rVV10": {"on_each_member's_sign": {"agree": 2, "disagree": 0}, "on_each_pair's_order": {"agree": 1, "disagree": 0}, "mean_difference": 0.035, "mean_absolute_difference_as_percent_of_the_mean_size": 4.2, "mean_absolute_difference_in_changes_between_members_as_percent_of_their_mean_size": 0.0}, "one-shot HSE06 against r²SCAN+rVV10": {"on_each_member's_sign": {"agree": 2, "disagree": 0}, "on_each_pair's_order": {"agree": 0, "disagree": 0, "too_close_to_tell": 1}, "mean_difference": 0.249, "mean_absolute_difference_as_percent_of_the_mean_size": 29.6, "mean_absolute_difference_in_changes_between_members_as_percent_of_their_mean_size": 103.6}}}, {"quantity": "the solution energy in the middle, against the dopants' and the host's own compounds, in eV for each atom of the first-named dopant", "methods_and_checks": ["Single points, in VASP unless another code is named, on r²SCAN+rVV10 structures that the learned potential PET-MAD searched, at 0 K with static nuclei. One-shot HSE06 is HSE06's energy and levels on r²SCAN+rVV10's orbitals, without self-consistency. Each member is in the lowest form that was found to keep its phase and its dopants' depth, and their sites in those needn't be alike. r²SCAN+rVV10's segregation energies, against 4 estimated from annealed surfaces (Y in ZrO2 and Al2O3, Ca in MgO and Mg in Al2O3): 143% off on average (our mark is 50%), and 3 are too large in size; 4 of 4 have the right sign. This missed our marks. Their trends across dopants, and the solution energies, are unchecked. A search with twice the effort, from another seed, found a lower form, by over 0.05 eV a cell, in 3 of 35 of the dopants' depths that keep their phase. The largest gain was 1.05 eV a cell, or 70% of their mean solution energy."], "members": [{"member": "HfO2", "note": "Its record lists doubts. With the dopants in the middle, the bonds of a face's layer change by 0.38 Å, though the film passes our mark, so the values that count from it include that rearrangement. Its top is the polarisation's negative face.", "r²SCAN+rVV10": 1.145, "r²SCAN": 0.963, "PBEsol": 0.95, "LDA": 1.14, "one-shot HSE06": 0.844}, {"member": "ZrO2", "note": "Its record lists doubts. With the dopants in the middle, the bonds of a face's layer change by 0.31 Å, though the film passes our mark, so the values that count from it include that rearrangement. Its top is the polarisation's negative face.", "r²SCAN+rVV10": 1.115, "r²SCAN": 0.985, "PBEsol": 0.938, "LDA": 1.105, "one-shot HSE06": 0.897}], "agreement": {"margin": 0.03, "all methods": {"on_each_member's_sign": {"agree": 2, "disagree": 0}, "on_each_pair's_order": {"agree": 0, "disagree": 1}}, "r²SCAN against r²SCAN+rVV10": {"on_each_member's_sign": {"agree": 2, "disagree": 0}, "on_each_pair's_order": {"agree": 0, "disagree": 0, "too_close_to_tell": 1}, "mean_difference": -0.156, "mean_absolute_difference_as_percent_of_the_mean_size": 13.8, "mean_absolute_difference_in_changes_between_members_as_percent_of_their_mean_size": 173.3}, "PBEsol against r²SCAN+rVV10": {"on_each_member's_sign": {"agree": 2, "disagree": 0}, "on_each_pair's_order": {"agree": 0, "disagree": 0, "too_close_to_tell": 1}, "mean_difference": -0.186, "mean_absolute_difference_as_percent_of_the_mean_size": 16.5, "mean_absolute_difference_in_changes_between_members_as_percent_of_their_mean_size": 60.0}, "LDA against r²SCAN+rVV10": {"on_each_member's_sign": {"agree": 2, "disagree": 0}, "on_each_pair's_order": {"agree": 0, "disagree": 0, "too_close_to_tell": 1}, "mean_difference": -0.0075, "mean_absolute_difference_as_percent_of_the_mean_size": 0.7, "mean_absolute_difference_in_changes_between_members_as_percent_of_their_mean_size": 16.7}, "one-shot HSE06 against r²SCAN+rVV10": {"on_each_member's_sign": {"agree": 2, "disagree": 0}, "on_each_pair's_order": {"agree": 0, "disagree": 0, "too_close_to_tell": 1}, "mean_difference": -0.26, "mean_absolute_difference_as_percent_of_the_mean_size": 23.0, "mean_absolute_difference_in_changes_between_members_as_percent_of_their_mean_size": 276.7}}}, {"quantity": "the solution energy in the top layer, against the dopants' and the host's own compounds, in eV for each atom of the first-named dopant", "methods_and_checks": ["Single points, in VASP unless another code is named, on r²SCAN+rVV10 structures that the learned potential PET-MAD searched, at 0 K with static nuclei. One-shot HSE06 is HSE06's energy and levels on r²SCAN+rVV10's orbitals, without self-consistency. Each member is in the lowest form that was found to keep its phase and its dopants' depth, and their sites in those needn't be alike. r²SCAN+rVV10's segregation energies, against 4 estimated from annealed surfaces (Y in ZrO2 and Al2O3, Ca in MgO and Mg in Al2O3): 143% off on average (our mark is 50%), and 3 are too large in size; 4 of 4 have the right sign. This missed our marks. Their trends across dopants, and the solution energies, are unchecked. A search with twice the effort, from another seed, found a lower form, by over 0.05 eV a cell, in 3 of 35 of the dopants' depths that keep their phase. The largest gain was 1.05 eV a cell, or 70% of their mean solution energy."], "members": [{"member": "HfO2", "note": "Its record lists doubts. With the dopants in the middle, the bonds of a face's layer change by 0.38 Å, though the film passes our mark, so the values that count from it include that rearrangement. Its top is the polarisation's negative face.", "r²SCAN+rVV10": 0.009, "r²SCAN": -0.024, "PBEsol": -0.006, "LDA": 0.047, "one-shot HSE06": -0.084}, {"member": "ZrO2", "note": "Its record lists doubts. With the dopants in the middle, the bonds of a face's layer change by 0.31 Å, though the film passes our mark, so the values that count from it include that rearrangement. Its top is the polarisation's negative face.", "r²SCAN+rVV10": 0.126, "r²SCAN": 0.074, "PBEsol": 0.064, "LDA": 0.075, "one-shot HSE06": -0.023}], "agreement": {"margin": 0.03, "all methods": {"on_each_member's_sign": {"agree": 0, "disagree": 1, "too_close_to_tell": 1}, "on_each_pair's_order": {"agree": 0, "disagree": 0, "too_close_to_tell": 1}}, "r²SCAN against r²SCAN+rVV10": {"on_each_member's_sign": {"agree": 1, "disagree": 0, "too_close_to_tell": 1}, "on_each_pair's_order": {"agree": 1, "disagree": 0}, "mean_difference": -0.0425, "mean_absolute_difference_as_percent_of_the_mean_size": 63.0, "mean_absolute_difference_in_changes_between_members_as_percent_of_their_mean_size": 16.2}, "PBEsol against r²SCAN+rVV10": {"on_each_member's_sign": {"agree": 1, "disagree": 0, "too_close_to_tell": 1}, "on_each_pair's_order": {"agree": 1, "disagree": 0}, "mean_difference": -0.0385, "mean_absolute_difference_as_percent_of_the_mean_size": 57.0, "mean_absolute_difference_in_changes_between_members_as_percent_of_their_mean_size": 40.2}, "LDA against r²SCAN+rVV10": {"on_each_member's_sign": {"agree": 1, "disagree": 0, "too_close_to_tell": 1}, "on_each_pair's_order": {"agree": 0, "disagree": 0, "too_close_to_tell": 1}, "mean_difference": -0.0065, "mean_absolute_difference_as_percent_of_the_mean_size": 65.9, "mean_absolute_difference_in_changes_between_members_as_percent_of_their_mean_size": 76.1}, "one-shot HSE06 against r²SCAN+rVV10": {"on_each_member's_sign": {"agree": 0, "disagree": 0, "too_close_to_tell": 2}, "on_each_pair's_order": {"agree": 1, "disagree": 0}, "mean_difference": -0.121, "mean_absolute_difference_as_percent_of_the_mean_size": 179.3, "mean_absolute_difference_in_changes_between_members_as_percent_of_their_mean_size": 47.9}}}, {"quantity": "the change in the top's vacuum level over the bottom's, with the dopants in the top layer, in eV", "methods_and_checks": ["Single points, in VASP unless another code is named, on r²SCAN+rVV10 structures that the learned potential PET-MAD searched, at 0 K with static nuclei. One-shot HSE06 is HSE06's energy and levels on r²SCAN+rVV10's orbitals, without self-consistency. Each member is in the lowest form that was found to keep its phase and its dopants' depth, and their sites in those needn't be alike. It hasn't been checked against measurements. A search with twice the effort, from another seed, found a lower form, by over 0.05 eV a cell, in 3 of 35 of the dopants' depths that keep their phase. The largest gain was 1.05 eV a cell, or 70% of their mean solution energy. With hydrogen on the faces, the levels depend on which of several nearly tied arrangements is lowest. In 33 of our first 94 watered films with several forms, those within 0.1 eV of each other differed by over 0.5 eV in the vacuum's step, and by up to 1.9 eV, or 30% of an ionisation energy. A doped film often has several nearly tied forms, and which is lowest can change the vacuum's step by 1 eV, or as much as its whole size."], "members": [{"member": "HfO2", "note": "Its record lists doubts. With the dopants in the middle, the bonds of a face's layer change by 0.38 Å, though the film passes our mark, so the values that count from it include that rearrangement. Its top is the polarisation's negative face.", "r²SCAN+rVV10": 0.29, "r²SCAN": 0.3, "PBEsol": 0.27, "LDA": 0.26}, {"member": "ZrO2", "note": "Its record lists doubts. With the dopants in the middle, the bonds of a face's layer change by 0.31 Å, though the film passes our mark, so the values that count from it include that rearrangement. Its top is the polarisation's negative face.", "r²SCAN+rVV10": 1.02, "r²SCAN": 1.02, "PBEsol": 0.98, "LDA": 0.99}], "agreement": {"margin": 0.05, "all methods": {"on_each_member's_sign": {"agree": 2, "disagree": 0}, "on_each_pair's_order": {"agree": 1, "disagree": 0}}, "r²SCAN against r²SCAN+rVV10": {"on_each_member's_sign": {"agree": 2, "disagree": 0}, "on_each_pair's_order": {"agree": 1, "disagree": 0}, "mean_difference": 0.005, "mean_absolute_difference_as_percent_of_the_mean_size": 0.8, "mean_absolute_difference_in_changes_between_members_as_percent_of_their_mean_size": 1.4}, "PBEsol against r²SCAN+rVV10": {"on_each_member's_sign": {"agree": 2, "disagree": 0}, "on_each_pair's_order": {"agree": 1, "disagree": 0}, "mean_difference": -0.03, "mean_absolute_difference_as_percent_of_the_mean_size": 4.6, "mean_absolute_difference_in_changes_between_members_as_percent_of_their_mean_size": 2.7}, "LDA against r²SCAN+rVV10": {"on_each_member's_sign": {"agree": 2, "disagree": 0}, "on_each_pair's_order": {"agree": 1, "disagree": 0}, "mean_difference": -0.03, "mean_absolute_difference_as_percent_of_the_mean_size": 4.6, "mean_absolute_difference_in_changes_between_members_as_percent_of_their_mean_size": 0.0}}}]}